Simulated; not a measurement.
{"formula": "Fr2AmO2F4", "space_group": "C2/m", "property": "magnetic ordering temperature, exchange couplings and magnons", "method": {"name": "r²SCAN fit to collinear orders' energies, with a classical Monte Carlo", "program": "The DFT code and UppASD 6.0.2", "known_error": "Our tests had too few crystals with such spins to give its error."}, "notes": ["These values belong to the calculated collinear order, which may well not be the real one, and another order would have others.", "The couplings are from the energies of collinear orders, with the relaxed crystal held. 18 runs were made, in cells of up to 36 atoms. The k-meshes have 12 to 36 points.", "The Curie–Weiss temperature is much rougher than an ordering temperature, and can have the wrong sign where couplings compete.", "With the same couplings, quantum spins S would have mean-field and Curie–Weiss temperatures (S + 1)/S times as large as these classical ones.", "The remaining notes are on the crystal's structure and ground state.", "Nearly all the compounds of Am and Fr from which the hull is built are copies of like elements' compounds, so a missing competing phase is likelier than usual.", "A partly filled 5f shell has several states in r²SCAN, and a calculation can end in one that is up to 0.1 eV per atom above the lowest, with another gap and another ranking of the magnetic orders. In our tests against measurement, r²SCAN bound trivalent americium too weakly, by about 0.8 eV for each Am atom, and tetravalent by 0.4. So it can make americium divalent where it really isn't.", "The ground state's moments on americium are the spins alone, without the orbital moments that spin–orbit coupling brings. In trivalent americium, the usual kind, the orbital moment cancels the spin, so americium may really have no moment.", "r²SCAN puts the filled 5f levels of americium too high and the empty ones too low, so the real gap may be much wider than r²SCAN's, as it was by 1.5 to 2 eV in our tests of three dioxides.", "With spin–orbit coupling a gap in r²SCAN is usually too narrow, so it needn't be nearer the real one than the gap without.", "r²SCAN can choose the wrong magnetic order, or give one to a crystal that really has none."], "caution": "Some of these results are doubtful; see the notes after them.", "structure": {"cell": {"a": 11.177, "b": 6.861, "c": 5, "beta": 90.37}, "sites": [["Fr", "4i", 0.3411, 0, 0.7019], ["Am", "2a", 0, 0, 0], ["O", "4i", 0.1189, 0, 0.2314], ["F", "8j", 0.089, 0.2429, 0.7911]], "relaxed_in": "r²SCAN", "starting_structure": "a guess, made by putting other elements into another crystal's structure, with its cell estimated from like compounds, by learned potentials and a fit to DFT's volumes"}, "values": {"curie_temperature_K": null}, "ground_state": {"method": "r²SCAN", "program": "dft", "energy_above_hull_meV_per_atom": 0, "magnetic_order": "ferromagnetic", "kind_of_order_is_decided_in_this_method": false}, "notes_on_the_results": {"notes": ["Because of the f moments of Am, none of the figures below is given as a value.", "They are fitted to E = −Σ J e·e over pairs of unit vectors, so a positive J favours parallel spins. There are 6 couplings, out to 8.5 Å, which take in those of longer bonds. The fit misses the energies by 0.00 meV per spin, where those energies span 0.15 meV per spin. The spins are Am 3.0 μB, by the orders' net moments. Spin–orbit coupling is left out, and the functional describes the f moments of Am badly, so what follows may be far from the truth.", "The chief couplings in meV, each with the first atom's number of such neighbours: Am–Am +0.05 (2 at 5.00 Å), 0.00 (4 at 6.56 Å), −0.02 (2 at 6.86 Å), 0.00 (4 at 8.22 Å), 0.00 (4 at 8.27 Å), 0.00 (4 at 8.49 Å).", "All of one atom's couplings add up to: Am +0.08 meV.", "Cooled in UppASD, the model ends in a spiral with a period of about 15 Å, 0.03 meV per spin below this order. That gain is 44.5% of the cooled state's energy. In that state the Am–Am pairs at 6.56 Å that are parallel in this order have a mean cosine of +0.08, and the Am–Am pairs at 6.86 Å that are parallel in this order have a mean cosine of −0.98.", "In a classical Monte Carlo (UppASD) the cooled state orders at 0.27 K, against 0.58 K in mean field. That state isn't the collinear order that was calculated. The Curie–Weiss temperature is +0.32 K for these classical spins.", "The remaining notes are on the crystal's structure and ground state.", "The magnetic order is undecided, since the lowest states are too close to rank with confidence."]}, "run_times": {"this_property": ["r²SCAN single point, 6 runs (18 atoms, 24 k-points, spin-polarised): 61 s to 1.9 min each on 4 vCPUs (Intel Xeon), summing to 8.3 min.", "r²SCAN single point, 12 runs (spin-polarised): from 19 s (18 atoms, 36 k-points) to 2.3 min (36 atoms, 18 k-points) on 16 vCPUs (Intel Xeon), summing to 11 min.", "UppASD, classical Heisenberg Monte Carlo temperature scan with the model's ground state (1 spin and 10 couplings per cell, supercells of some thousands of spins): 51 s on 16 vCPUs (AMD EPYC).", "Together these used 3.8 vCPU-hours."]}}